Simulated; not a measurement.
{"formula": "Cs2AgInCl6", "space_group": "Fm-3m", "property": "relaxed structure and ground state", "method": {"name": "SCAN", "program": "VASP 6.6.1", "in_general": "The crystal is relaxed with density functional theory in VASP, a plane-wave PAW code, using SCAN, a meta-GGA functional, with spin. DFT starts from a learned potential's guess (PET-MAD or PET-OMat) where that lies near the starting structure, and from the starting structure too where the guess goes far. A few collinear magnetic orders are tried wherever a moment survives, and the relaxation keeps the starting symmetry unless such an order lowers it. All this is at 0 K, for perfectly ordered crystals, without zero-point energy, spin–orbit coupling, a Hubbard U or long-range dispersion forces. VASP gives the energies, forces and stresses, and our own optimiser moves the atoms and the cell, with the stress corrected for the finite cutoff."}, "values": {"volume_Å3_per_atom": 28.75, "density_g_per_cm3": 4.05, "formation_energy_eV_per_atom": -1.681, "band_gap_eV": 1.51, "least_direct_gap_eV": 1.51, "magnetic_order": "none"}, "structure": {"cell": {"a": 10.477}, "sites": [["Cs", "8c", 0.25, 0.25, 0.25], ["Ag", "4a", 0, 0, 0], ["In", "4b", 0.5, 0.5, 0.5], ["Cl", "24e", 0.2581, 0, 0]], "relaxed_in": "SCAN", "starting_structure": "a measured one from the Crystallography Open Database", "before_relaxation": {"space_group": "Fm-3m", "cell": {"a": 10.469}, "sites": [["Cs", "8c", 0.25, 0.25, 0.25], ["Ag", "4a", 0, 0, 0], ["In", "4b", 0.5, 0.5, 0.5], ["Cl", "24e", 0.2602, 0, 0]]}}, "measured": ["Measured at 213 K: a = 10.469 Å (Tran et al., Materials Horizons, 2017; COD 1546186). The relaxed volume is 0.2% larger. In the measured cell, the relaxed fractional coordinates put every atom within 0.03 Å of its measured place."], "notes_on_the_results": {"notes": ["Relaxed Cs₂AgInCl₆: space group Fm-3m, 10 atoms in the primitive cell, 28.75 Å³ per atom, 4.05 g/cm³", "Neighbours: Cs has 12 Cl at 3.71 Å [CsCl₁₂ cuboctahedron]. Ag has 6 Cl at 2.70 Å [AgCl₆ octahedron]. In has 6 Cl at 2.53 Å [InCl₆ octahedron]. Cl has 1 In at 2.53 Å, 1 Ag at 2.70 Å (In–Cl–Ag 180°) and 4 Cs at 3.71 Å.", "Formation energy: −1.681 eV per atom, from bcc Cs (space group Im-3m), fcc Ag (space group Fm-3m), tetragonal In (space group I4/mmm) and Cl₂ molecules.", "Magnetism: no moments survive from a start with parallel spins.", "Band gap (SCAN): 1.51 eV, direct, at Γ."]}, "run_times": {"this_calculation": ["VASP, SCAN single point, 2 runs (10 atoms): 2.2 min (16 k-points, spin-polarised, light settings) and 3.1 min (4×4×4 k-mesh) on 4 vCPUs (AMD EPYC).", "The learned potential PET-OMat, finite-difference Hessian to precondition DFT's relaxation (10 atoms): 12 s on 4 vCPUs (Intel Xeon).", "VASP, SCAN relaxation (10 atoms, 16 k-points, 3 steps): 4.6 min on 4 vCPUs (AMD EPYC).", "VASP, SCAN single point with band energies (10 atoms, 3×3×3 k-mesh, bands at 22 k-points): 8.2 min on 4 vCPUs (AMD EPYC).", "Together these used 73 vCPU-minutes."]}}